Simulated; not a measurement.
{"formula": "Sn3(PO4)2", "space_group": "C2/c", "property": "spin–orbit splittings at the band edges", "method": {"name": "r²SCAN with spin–orbit coupling", "program": "dft", "known_error": "In our tests on 11 semiconductors with no atom heavier than tellurium, r²SCAN's split-off energies were typically 5% under the measured ones (in Carrier and Wei, arXiv:cond-mat/0403409), while its gaps are usually too narrow, and its spin splittings have had only one test against measurement (Sakano et al., arXiv:1205.3005)."}, "notes": ["The bands, and so the gap, were made self-consistent with spin–orbit coupling, with no atom moved.", "The crystal has an inversion, which with time reversal keeps every level twofold, so no band's spins are split.", "Coordinates of k are in the reciprocal axes of the conventional cell.", "The remaining notes are on the crystal's structure and ground state.", "The gap in r²SCAN is typically 20 to 30% too narrow, by our tests."], "structure": {"cell": {"a": 11.91, "b": 8.5, "c": 9.296, "beta": 118.34}, "sites": [["Sn", "4e", 0, 0.0871, 0.25], ["Sn", "8f", 0.1454, 0.4579, 0.9504], ["P", "8f", 0.2351, 0.2062, 0.6901], ["O", "8f", 0.1188, 0.2738, 0.244], ["O", "8f", 0.1593, 0.3559, 0.6152], ["O", "8f", 0.192, 0.0735, 0.5586], ["O", "8f", 0.2113, 0.1573, 0.833]], "relaxed_in": "r²SCAN", "starting_structure": "a guess, made by putting other elements into another crystal's structure, and relaxing or resizing it with learned potentials"}, "values": {"r²SCAN_gap_without_the_coupling_eV": 2.74, "r²SCAN_gap_with_the_coupling_eV": 2.72, "valence_top_at": "near k = (0.58, 0.02, −0.31)", "conduction_bottom_at": "zone-boundary point k = (1, 0, 0)", "valence_spin_splitting_meV": 0, "valence_spin_splitting_coefficient_α_eV_Å": 0, "conduction_spin_splitting_meV": 0, "conduction_spin_splitting_coefficient_α_eV_Å": 0}, "ground_state": {"method": "r²SCAN", "program": "dft", "energy_above_hull_meV_per_atom": 23, "magnetic_order": "none"}, "notes_on_the_results": {"notes": ["Without the coupling, neither edge is a threefold level that lies clear of the other bands, so no split-off energy is given.", "The remaining notes are on the crystal's structure and ground state.", "The crystal lies 23 meV per atom above another structure of this formula, a measured one (COD 2106762) in space group P2_1/c."]}, "run_times": {"this_property": ["r²SCAN+SOC single point with band energies (26 atoms, 30 k-points, with a search for the band edges over many further k-points): 25 s on 16 vCPUs (AMD EPYC)."]}}